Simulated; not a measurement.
{"formula": "C8H24FeN2Se10Sn4", "space_group": "I-4", "property": "magnetic ground state among collinear orders", "method": {"name": "r²SCAN+rVV10", "program": "dft", "known_error": "On insulators without a U in our tests, it told rightly whether a magnet has a net moment or is an antiferromagnet in 124 of 135, missed measured ordered moments by 0.4 μB on average, and gave an order to 9 of 22 that really have none. Its competing phases and elements may have used any of our builds. Put on one zero, their energies agreed within 0.13 meV per atom in nine of ten, but about one magnetic run in fifty ended in another state."}, "notes": ["The moments are spins alone, and a site's is that within a sphere whose radius is about 0.4 of its atom's shortest bond.", "A label such as Se3 counts that element's sites, in the structure's order.", "The values with spin–orbit coupling rest on a further run, with no atom moved and the spins started along c. All the others leave it out.", "Without a U, the gap in r²SCAN+rVV10 of a compound with moments on an open d shell can be several times too narrow."], "caution": "Some of these results are doubtful; see the notes after them.", "values": {"magnetic_order": "ferromagnetic", "kind_of_order_is_decided_in_this_method": false, "net_moment_μB_per_formula_unit": 4.0, "magnetisation_T": 0.063, "site_moments_μB": {"Fe": 3.35, "Se3": 0.05}, "with_spin_orbit": {"sizes_of_spin_moments_μB": {"Fe": 3.35}, "net_spin_moment_μB_per_formula_unit": 4.0}, "without_it_on_the_same_k_points": {"sizes_of_spin_moments_μB": {"Fe": 3.35}, "net_spin_moment_μB_per_formula_unit": 4.0}, "list_of_orders": [{"order": "spins opposed in none of the Fe–Fe pairs at 9.82 Å and all at 10.35 Å", "energy_meV_per_magnetic_atom": -0.9}, {"order": "spins opposed in half of the Fe–Fe pairs at 9.82 Å and half at 10.35 Å", "energy_meV_per_magnetic_atom": -0.3}, {"order": "spins opposed in all of the Fe–Fe pairs at 9.82 Å and half at 10.35 Å", "energy_meV_per_magnetic_atom": 0.0}, {"order": "parallel spins", "energy_meV_per_magnetic_atom": 0}]}, "structure": {"cell": {"a": 9.816, "c": 15.344}, "sites": [["N", "2a", 0, 0, 0], ["N", "2c", 0, 0.5, 0.25], ["H", "8g", 0.0226, 0.15, 0.0963], ["H", "8g", 0.0556, 0.3624, 0.1519], ["H", "8g", 0.0528, 0.7066, 0.2354], ["H", "8g", 0.0649, 0.1384, 0.9029], ["H", "8g", 0.0943, 0.378, 0.3454], ["H", "8g", 0.1021, 0.8118, 0.0143], ["Fe", "2b", 0, 0, 0.5], ["Sn", "8g", 0.0793, 0.3097, 0.6563], ["C", "8g", 0.0325, 0.6194, 0.1934], ["C", "8g", 0.0593, 0.8906, 0.0562], ["Se", "4f", 0, 0.5, 0.5539], ["Se", "8g", 0.1153, 0.7811, 0.7489], ["Se", "8g", 0.118, 0.8165, 0.4266]], "relaxed_in": "r²SCAN+rVV10", "starting_structure": "a calculated one from the Materials Project"}, "ground_state": {"method": "r²SCAN+rVV10", "program": "dft", "energy_above_hull_meV_per_atom": 79}, "notes_on_the_results": {"notes": ["By their coarse meshes of k-points, the list's energies can be several meV off.", "The magnetic order is undecided, since the lowest states are too close to rank with confidence. One of them has opposed spins and no net moment, and the values are for another. The spins lie 9.8 Å or more apart and hardly couple, so they would be paramagnetic at all but the lowest temperatures.", "No state is clearly lower than this one, of those found from five collinear starts. The list's distances and energies, per Fe, are from rougher runs with fewer k-points, on the structure relaxed from parallel spins. With the full k-points, and relaxed only where that promised a gain, the best other state lies 0.8 meV per Fe lower. That is so slight that parallel spins are shown by convention. In the rougher runs, an opposed order at −0.3 meV per Fe has a gap in r²SCAN+rVV10 that is 0.07 eV wider than parallel spins'. The list leaves out the state without moments, which lies at +2558.", "Other spin states of Fe were relaxed from the one that is given, of a net 4 μB per Fe, with any net moment held. They kept its symmetry, so another distortion could lower them. The state of 2 μB lies 817 meV per Fe higher, and has no gap, so it may well need such a distortion. Removing the spin costs 2.6 eV with no atom moved, so that wasn't relaxed."]}}